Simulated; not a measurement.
{"formula": "GeSe2", "space_group": "I-42d", "property": "phonon spectrum", "method": {"name": "harmonic phonons by finite displacements in r²SCAN+rVV10", "program": "The DFT code for the forces and phonopy 4.13 for the dynamical matrices, with our own scripts for the force constants, their interpolation and the sums", "known_error": "In our tests of r²SCAN on insulators without moments, the highest optical frequency at Γ, without any longitudinal shift, was typically 1.3% from the measured one (91 crystals) and the entropy at 298 K 1.2% (62), with nine in ten within about 6 and 4%, but one soft polar mode was 30% too low. Those tests had phonopy's usual interpolation, and not this one, which hasn't been tested against measurement. It's least sure for the softest sound waves, which it can make too stiff or too soft, and so for the displacements, above all in layers, chains or molecules."}, "notes": ["The force constants are from frozen waves at 4 distinct wavevectors, on a superlattice that is at least 11 Å across.", "The LO–TO splitting is from Born charges and ε∞ found by perturbation theory with r²SCAN.", "The optical frequencies at Γ are without the shift of the longitudinal modes.", "The sums over the modes are given whether or not the crystal survives to each temperature, and leave out anharmonicity and thermal expansion.", "An instability between the calculated wavevectors could be missed, as could a weak one to a uniform strain.", "The Debye temperature is that of a Debye spectrum with the same mean frequency, and can lie far from the usual one, which rests on the sound waves.", "Wavevectors q are in the reciprocal axes of the conventional cell.", "The remaining notes are on the crystal's structure and ground state.", "The gap in r²SCAN+rVV10 is typically 20 to 30% too narrow, by our tests."], "structure": {"cell": {"a": 5.796, "c": 9.631}, "sites": [["Ge", "4a", 0, 0, 0], ["Se", "8d", 0.2475, 0.25, 0.125]], "relaxed_in": "r²SCAN+rVV10", "starting_structure": "a calculated one from the Materials Project"}, "values": {"has_imaginary_modes": false, "highest_frequency_cm-1": 318, "optical_frequencies_at_gamma_cm-1": [61, 61, 93, 106, 113, 113, 154, 180, 211, 248, 265, 265, 266, 296, 296], "highest_longitudinal_frequency_at_gamma_cm-1": 305, "frequencies_at_zone_boundary_cm-1": {"q = (1/2, 0, 1/2)": [34, 42, 62, 65, 71, 88, 91, 107, 111, 137, 191, 208, 249, 264, 267, 290, 294, 308], "q = (0, 0, 1)": [52, 52, 72, 72, 91, 91, 93, 93, 106, 106, 201, 201, 261, 261, 267, 267, 318, 318], "q = (1/2, 1/2, 0)": [53, 53, 58, 58, 71, 71, 96, 96, 135, 135, 201, 201, 252, 252, 288, 288, 297, 297]}, "dispersion_cm-1": {"(ζ, 0, 0)": {"ζ = 0": [0, 0, 0, 61, 64, 93, 106, 113, 114, 154, 180, 211, 248, 265, 266, 283, 296, 305], "ζ = 1/4*": [27, 33, 39, 62, 63, 83, 99, 110, 119, 149, 184, 210, 248, 265, 266, 286, 295, 306], "ζ = 1/2*": [42, 56, 59, 62, 67, 69, 97, 104, 118, 137, 193, 207, 250, 264, 266, 289, 295, 309], "ζ = 3/4*": [50, 53, 68, 72, 75, 79, 93, 100, 110, 122, 199, 203, 257, 262, 266, 275, 310, 315], "ζ = 1": [52, 52, 72, 72, 91, 91, 93, 93, 106, 106, 201, 201, 261, 261, 267, 267, 318, 318]}, "(ζ, ζ, 0)": {"ζ = 0": [0, 0, 0, 61, 64, 93, 106, 113, 114, 154, 180, 211, 248, 265, 266, 283, 296, 305], "ζ = 1/8*": [21, 25, 28, 61, 64, 89, 98, 112, 119, 151, 182, 210, 248, 263, 268, 284, 297, 304], "ζ = 1/4*": [40, 44, 49, 60, 68, 78, 88, 110, 124, 145, 188, 209, 248, 260, 273, 287, 299, 300], "ζ = 3/8*": [50, 52, 56, 62, 67, 78, 83, 106, 129, 140, 195, 206, 250, 256, 281, 291, 295, 299], "ζ = 1/2": [53, 53, 58, 58, 71, 71, 96, 96, 135, 135, 201, 201, 252, 252, 288, 288, 297, 297]}, "(0, 0, ζ)": {"ζ = 0": [0, 0, 0, 61, 61, 93, 113, 113, 116, 154, 180, 211, 265, 265, 266, 273, 296, 296], "ζ = 1/4*": [21, 21, 28, 61, 61, 93, 111, 111, 113, 150, 182, 211, 264, 264, 266, 272, 299, 299], "ζ = 1/2*": [39, 39, 54, 62, 62, 91, 105, 105, 107, 138, 188, 210, 263, 263, 266, 271, 307, 307], "ζ = 3/4*": [50, 50, 66, 66, 77, 91, 98, 98, 102, 123, 195, 207, 262, 262, 267, 269, 315, 315], "ζ = 1": [52, 52, 72, 72, 91, 91, 93, 93, 106, 106, 201, 201, 261, 261, 267, 267, 318, 318]}}, "density_of_states": {"bin_width_cm-1": 20, "percent_of_modes": [0, 3, 12, 15, 10, 7, 6, 2, 0, 5, 6, 0, 7, 10, 9, 7]}, "mean_frequency_cm-1": 160, "mean_frequency_by_element_cm-1": {"Ge": 201, "Se": 140}, "debye_temperature_of_the_mean_frequency_K": 308, "widest_gap_cm-1": 37, "branch_groups": [{"branches": 10, "range_cm-1": [0, 154], "kinetic_energy_percent": {"Se": 75, "Ge": 25}}, {"branches": 2, "range_cm-1": [180, 211], "kinetic_energy_percent": {"Se": 99}}, {"branches": 6, "range_cm-1": [248, 318], "kinetic_energy_percent": {"Ge": 59, "Se": 41}}], "zero_point_energy_meV_per_atom": 29.8, "vibrational_free_energy_meV_per_atom": {"50 K": 29, "100 K": 23, "200 K": 0, "298 K": -34, "600 K": -180, "1000 K": -433}, "vibrational_entropy_J_per_K_mol_atoms": {"50 K": 6.2, "100 K": 15.0, "200 K": 28.4, "298 K": 37.4, "600 K": 54.3, "1000 K": 66.9}, "isochoric_heat_capacity_J_per_K_mol_atoms": {"50 K": 9.5, "100 K": 16.2, "200 K": 21.8, "298 K": 23.4, "600 K": 24.5, "1000 K": 24.8}, "isochoric_specific_heat_at_298_K_J_per_g_K": 0.304, "mean_on_site_force_constant_N_per_m": {"Ge": 215, "Se": 125}, "rms_displacement_along_one_axis_at_298_K_Å": {"Ge": 0.107, "Se": 0.123}, "rms_displacement_along_one_axis_at_0_K_Å": {"Ge": 0.043, "Se": 0.048}, "rms_displacement_by_axis_at_298_K_Å": {"Ge": {"c": 0.102, "perpendicular to c": 0.109}, "Se": {"c": 0.131, "perpendicular to c": 0.119}}}, "measured": ["Measured on GeSe2 (phase not stated): heat capacity 71.7 J/(mol K), or 23.9 J/(K·mol of atoms) (298.15 K, adiabatic calorimetry).", "Measured on GeSe2 (phase not stated): heat capacity 71.7 J/(mol K) (298.15 K, adiabatic calorimetry).", "Measured on GeSe2 (phase not stated): standard entropy 112.5 J/(mol K) (298 K).", "Measured on GeSe2 (phase not stated): standard entropy 38.47 J/(K·mol of atoms) (298.15 K, adiabatic calorimetry)."], "ground_state": {"method": "r²SCAN+rVV10", "program": "dft", "energy_above_hull_meV_per_atom": 0, "magnetic_order": "none"}, "notes_on_the_results": {"notes": ["For the interpolation, each force constant, apart from the dipoles' part, which is summed by Ewald's method, is shared among its pair's periodic images, with weights that fall as the seventh power of their distance, and the shares are then adjusted to meet Born and Huang's conditions of rotational invariance and zero stress. That leaves the modes at the superlattice's own wavevectors as they were calculated.", "The zone's boundary is listed only where a wave doubles the cell. The softest mode there has 68% of its kinetic energy on Se and 32% on Ge. Se moves furthest.", "The dispersion's lines are in the reciprocal axes of the conventional cell, and run from Γ up to the wave that doubles the primitive cell. A point with * is interpolated, which is least sure for the lowest branches, and can make a real mode imaginary, or an imaginary one real. At ζ = 0 the longitudinal modes have their shift for that direction."]}, "run_times": {"this_property": ["r²SCAN+rVV10 single point, 7 runs (6 atoms, 128 k-points): 11 to 17 s each on 4 vCPUs (AMD EPYC), summing to 1.9 min.", "r²SCAN+rVV10 single point, 17 runs (12 atoms, 64 k-points): 7 to 16 s each on 16 vCPUs (AMD EPYC), summing to 3.5 min.", "r²SCAN DFPT permittivity and Born charges with their ground state (6 atoms, 5×5×5 k-mesh, 5×5×5 k-mesh for the density and further k-points of its own for the field's response): 29 s on 4 vCPUs (Intel Xeon 6975P-C).", "phonopy, phonon spectrum and thermal properties from given force constants (6 atoms): 2 s on 4 vCPUs (Intel Xeon).", "phonopy, phonon spectrum and thermal properties from given force constants (6 atoms): 6 s on 1 vCPU (Intel Xeon).", "phonopy, phonon density of states from given force constants (6 atoms): 1 s on 1 vCPU (Intel Xeon).", "phonopy, phonon dispersion from given force constants (6 atoms): 1 s on 1 vCPU (Intel Xeon).", "Together these used 66 vCPU-minutes."]}}